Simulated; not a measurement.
{"fragment": "AlBr3", "formula": "AlBr3", "face": "Al₃Sc(111)", "about": "Part of a network of reactions for the thermal atomic layer deposition of Al3Sc on itself. The slab was cut from the crystal at rev-vdW-DF2's lattice (a = 4.094 Å), and is 7.3 Å thick, with its lowest 50% of atoms held and Al and Sc outermost. In rev-vdW-DF2 it had the lowest surface energy of 9 endings of 5 low-index faces that aren't polar, each in its smallest cell, at chemical potentials midway between those of the film's equilibria with its two neighbouring solids. In rev-vdW-DF2's tests of this slab with Cl, CO and an adatom, a finer k-mesh than the energies' moved an energy of adsorption by up to 0.03 eV (2.3%), a wider cell (where the site was the same) by 0.04 eV (2.8%), and more held layers by 0.11 eV (7.6%), where the percentages are of those energies' mean size.", "method": "Plane-wave PAW DFT. rev-vdW-DF2 made the structures and vibrations, from starts that learned potentials proposed, and r²SCAN+rVV10, optB88-vdW and RPBE are single points on those structures. optB88-vdW is close kin to rev-vdW-DF2, so their agreement shows little, and RPBE has no dispersion, so it binds large fragments too weakly. A star marks what is adsorbed. Each fragment is alone in its cell on a clean face, where a film that grows is crowded and rough. Energies are electronic, with no zero-point energy unless they say so. The slab is Al48Sc16, with its lowest 32 atoms held, in a cell of 1.16 nm² by 25 Å, with a dipole correction. Its k-mesh is 2×2 shifted for structures and 3×3 shifted for energies, which are extrapolated from a Gaussian smearing of 0.2 eV. Each energy had a search for lower electronic states. rev-vdW-DF2's also tested for a magnet, and the other methods have spin only where it found one. Free molecules and solids were relaxed in rev-vdW-DF2 too, in cells and meshes of their own, and each method has one cutoff for them and the slab. Atoms count as bonded within 1.22 times the sum of their covalent radii plus 0.1 Å, and hollows of different stacking aren't told apart. Wavenumbers are with the slab held still, so by the reduced mass the stretch of a bond to one of its atoms is too low, by up to about half where that atom is much the lighter.", "search": "The learned potential PET-MAD relaxed 112 starts, which were made by docking it at random sites. It then tried 64 changes to the lowest. Another learned potential relaxed 144 more starts. DFT relaxed 5 of the proposed structures.", "known_errors": ["Against 9 binding energies of H, O and small molecules on Ru, Rh and Ir, derived from measurements, the mean absolute error was 0.33 eV (29% of the mean size) in rev-vdW-DF2, 0.49 (43%) in r²SCAN+rVV10, 0.33 (29%) in optB88-vdW and 0.29 (25%) in RPBE. In rev-vdW-DF2, all of them were too strong. RPBE's error is mostly that of NH₃ and two alkanes, which it binds too weakly or not at all. In rev-vdW-DF2, 7 differences between them of over 0.2 eV (0.61 on average) were 25% off, and 100% had the right sign. So rev-vdW-DF2 missed our pass mark (0.2 eV and 25%, with differences under 50% off and 85% right in sign). Trends between faces are barely tested. No measured case had a halogen, a precursor or a large ligand, or was on Mo or a compound.", "In all 26 whole reactions that were checked against tabulated enthalpies (of metal halides, carbonyls and RuO₄), all four methods put the way from the gaseous precursor to the film too far uphill, by a mean 1.6 to 1.9 eV a molecule (47% to 57% of the mean size). Their spread doesn't show this error, and how it's shared among the steps is unknown.", "A random 75 early fragments were searched again, about three times as hard and from another seed. In rev-vdW-DF2 that found a state over 0.1 eV lower (3% of a mean formation energy) in 6 of them, by at most 0.8 eV. The larger ones among them had had about 50 to 65 starts on PET-MAD, where later ones have 112."], "first_starts_that_became_something_else_on_PET-MAD": {"AlBr2* + Br*": 3, "Al* + 3 Br*": 2}, "adsorption_energy_eV": {"reaction": "AlBr3(g) → AlBr3*", "rev-vdW-DF2": -2.04, "r²SCAN+rVV10": -2.09, "optB88-vdW": -2.08, "RPBE": -1.05, "range": "1.04 eV, 57% of their mean size (0.05 eV without RPBE)", "signs": "agree"}, "formation_energy_eV": {"reaction": "Al(solid) + 3 HBr(g) → AlBr3* + 1.5 H2(g)", "rev-vdW-DF2": -5.04, "r²SCAN+rVV10": -5.21, "optB88-vdW": -5.34, "RPBE": -3.97, "range": "1.37 eV, 28% of their mean size (0.30 eV without RPBE)", "signs": "agree"}, "desorption": {"about": "Whole, by detailed balance with an ideal gas, assuming that every collision sticks with no barrier, on 15 sites a nm². It may react sooner. The adsorbate's atoms vibrate harmonically on a rigid slab, with imaginary modes and those under 50 cm⁻¹ raised to that, which understates the entropy of what is loosely bound.", "°C": [200, 300, 400], "rev-vdW-DF2_zero_point_change_on_adsorbing_eV": 0.0, "free_energy_of_adsorption_at_10_Pa_eV": {"rev-vdW-DF2": [-0.79, -0.54, -0.29], "r²SCAN+rVV10": [-0.83, -0.58, -0.34], "optB88-vdW": [-0.82, -0.57, -0.33], "RPBE": [0.2, 0.45, 0.7]}, "log10_rate_constant_per_s": {"rev-vdW-DF2": [-4.7, -1.1, 1.4], "r²SCAN+rVV10": [-5.2, -1.5, 1.1], "optB88-vdW": [-5.1, -1.4, 1.1], "RPBE": [5.9, 7.6, 8.8], "range": [11.1, 9.1, 7.7], "range_without_RPBE": [0.5, 0.4, 0.3]}}, "in_rev-vdW-DF2": {"bonded": "Al to 2 Al and 1 Sc; Br to 1 Sc (×2)", "bonds_to_the_slab_Å": {"Al1–Al(s)": [2.61, 3.01], "Al1–Sc(s)": [3.14], "Br3–Sc(s)": [2.81], "Br4–Sc(s)": [2.91]}, "own_bonds_Å": {"Al1–Br2": 2.3, "Al1–Br3": 2.41, "Al1–Br4": 2.55}, "bader_charge_e": -1.01, "bader_charges_e": {"Al1": 1.26, "Br2": -0.76, "Br3": -0.76, "Br4": -0.75}, "work_function_eV": {"clean": 4.43, "with_it": 4.98}, "d_band_centre_of_the_bonded_atoms_when_clean_eV": 1.95, "largest_move_of_a_slab_atom_Å": 0.27, "wavenumbers_cm-1": "25 28 35 40 54 72 90 100 128 232 295 388", "poses_and_their_eV_above_it_on_the_structures_mesh": [["Al to 2 Al and 1 Sc; Br to 1 Sc (×2)", 0.0], ["Al to 2 Al and 1 Sc; Br to 1 Sc (×3)", 0.02], ["Al to 3 Al; Br to 1 Sc (×3)", 0.06]], "structure_Å": "Al1 0.00 0.00 2.18; Br2 1.43 -0.78 3.80; Br3 -0.69 2.22 2.80; Br4 -1.95 -1.64 2.39; Sc(s) -0.28 2.27 0.01; Al(s) -1.79 -0.12 -0.24; Al(s) 1.22 -0.24 -0.12; Sc(s) -3.11 -2.68 -0.06"}, "run_times": ["a search for a fragment's poses with the learned potential PET-MAD (68 atoms): 325 s on 16 vCPUs (AMD EPYC).", "relaxations with a learned potential, and not DFT (68 atoms): 19 s on one shared H100.", "rev-vdW-DF2 relaxation of a slab, 6 runs (64 to 68 atoms): 17 to 224 s each on 16 vCPUs (AMD EPYC).", "rev-vdW-DF2 single point on a slab, with a search for lower electronic states, 4 runs (64 to 68 atoms): 14 to 173 s each on 16 vCPUs (AMD EPYC).", "r²SCAN+rVV10 single point on a slab, with a search for lower electronic states, 2 runs (64 to 68 atoms): 59 to 75 s each on 16 vCPUs (AMD EPYC).", "optB88-vdW single point on a slab, with a search for lower electronic states, 2 runs (64 to 68 atoms): 23 s each on 16 vCPUs (AMD EPYC).", "RPBE single point on a slab, with a search for lower electronic states, 2 runs (64 to 68 atoms): 12 to 16 s each on 16 vCPUs (AMD EPYC).", "rev-vdW-DF2 force constants of an adsorbate by finite differences in the DFT code (68 atoms): 141 s on 16 vCPUs (AMD EPYC)."]}